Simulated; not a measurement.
{"formula": "Ni5O6", "space_group": "C2/m", "property": "magnetic ground state among collinear orders", "method": {"name": "r²SCAN", "program": "dft", "known_error": "On insulators without a U in our tests, it told rightly whether a magnet has a net moment or is an antiferromagnet in 124 of 135, missed measured ordered moments by 0.4 μB on average, and gave an order to 9 of 22 that really have none. Its competing phases and elements may have used any of our builds. Put on one zero, their energies agreed within 0.13 meV per atom in nine of ten, but about one magnetic run in fifty ended in another state."}, "notes": ["The moments are spins alone, and a site's is that within a sphere whose radius is about 0.4 of its atom's shortest bond.", "A label such as Ni1 counts that element's sites, in the structure's order."], "caution": "Some of these results are doubtful; see the notes after them.", "structure": {"cell": {"a": 5.099, "b": 8.631, "c": 5.066, "beta": 110.8}, "sites": [["Ni", "2a", 0, 0, 0], ["Ni", "4g", 0, 0.3393, 0], ["Ni", "4h", 0, 0.1695, 0.5], ["O", "4i", 0.2557, 0, 0.7836], ["O", "8j", 0.22, 0.1846, 0.2348]], "relaxed_in": "r²SCAN", "starting_structure": "a calculated one from the Materials Project"}, "values": {"magnetic_order": "ferrimagnetic", "kind_of_order_is_decided_in_this_method": true, "net_moment_μB_per_formula_unit": 0.0, "site_moments_μB": {"Ni1": 1.52, "Ni2": 0.84, "Ni3": -1.56}, "list_of_orders": [{"order": "the ground state's order (spins opposed in none of the Ni2–Ni2 pairs at 2.78 Å, all of the Ni2–Ni3 pairs at 2.89 Å, none of the Ni1–Ni2 pairs at 2.91 Å, all of the Ni2–Ni3 pairs at 4.05 Å, all of the Ni1–Ni3 pairs at 4.08 Å and all of the Ni2–Ni3 pairs at 4.19 Å)", "energy_meV_per_magnetic_atom": -84}, {"order": "spins opposed in all of the Ni2–Ni2 pairs at 2.78 Å, none of the Ni2–Ni3 pairs at 2.89 Å, half of the Ni1–Ni2 pairs at 2.91 Å, all of the Ni2–Ni3 pairs at 4.05 Å, all of the Ni1–Ni3 pairs at 4.08 Å and all of the Ni2–Ni3 pairs at 4.19 Å", "energy_meV_per_magnetic_atom": -81}, {"order": "spins opposed in none of the Ni2–Ni2 pairs at 2.78 Å, all of the Ni2–Ni3 pairs at 2.89 Å, all of the Ni1–Ni2 pairs at 2.91 Å, all of the Ni2–Ni3 pairs at 4.05 Å, all of the Ni1–Ni3 pairs at 4.08 Å and all of the Ni2–Ni3 pairs at 4.19 Å", "energy_meV_per_magnetic_atom": -80}, {"order": "parallel spins", "energy_meV_per_magnetic_atom": 0}]}, "ground_state": {"method": "r²SCAN", "program": "dft", "energy_above_hull_meV_per_atom": 44}, "notes_on_the_results": {"notes": ["By their coarse meshes of k-points, the list's energies can be several meV off.", "Spins are parallel out to 2.77 Å, and opposed in all of the Ni2–Ni3 pairs at 2.89 Å and in none of the Ni1–Ni2 pairs at 2.90 Å. The pairs that O bridges at over 140° are Ni–O–Ni at 4.06 Å (168 to 173°) and 4.18 Å (168°), all opposed.", "This is the lowest state found from 31 collinear starts. The list's distances and energies, per Ni, are from rougher runs with fewer k-points, on the structure relaxed from parallel spins. With the two compared states relaxed and with the full k-points, this state lies 89 meV per Ni below parallel spins. The list leaves out further states, from −73 up.", "Without a U, the gap in r²SCAN of a compound with moments on an open d shell can be several times too narrow."]}}